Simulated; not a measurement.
{"formula": "RbTlNpTe3", "space_group": "P2_1/m", "property": "electric field gradients and quadrupole couplings", "method": {"name": "r²SCAN+rVV10", "program": "dft", "known_error": "In our tests on 74 crystals, none a known magnet or with a U, 83 quadrupole couplings lay typically 10% from the measured ones, but small ones can be far off, and in four salts with nearly degenerate d orbitals Fe's Mössbauer splittings were mostly 1.6 to 3 times too large."}, "notes": ["The gradients are for atoms at rest. Vzz is the tensor's principal value of largest size. A coupling is the size of eQVzz/h, for the isotope's tabulated quadrupole moment Q (Stone, IAEA, INDC(NDS)-0833, 2021). A site's number counts its element's sites in the structure's order.", "Spin–orbit coupling is left out, which can move the gradients at and beside Tl, Np and Te. In our tests it moved some heavy elements' by next to nothing, and Bi's in Bi₂Se₃ by over half.", "We haven't compared a gradient at Tl with measurement, so the known error doesn't cover it.", "The gradients are those of the magnetic state, whose order, uneven filling of the orbitals or slight distortion can give a site a gradient or an asymmetry that the structure's symmetry forbids. Where it makes a site's atoms differ, the largest is given. An NQR line leaves out the hyperfine field of that order, which would split it.", "The remaining notes are on the crystal's structure and ground state.", "A partly filled 5f shell has several states in r²SCAN, and a calculation can end in one that is up to 0.1 eV per atom above the lowest, with another gap and another ranking of the magnetic orders. In our tests, r²SCAN's volumes for metals with moments on uranium, plutonium or americium ran from 6% too small to 15% too large.", "The ground state's moments on neptunium are the spins alone, without the orbital moments that spin–orbit coupling brings. The real moments on neptunium, and their order, may be quite different, and in many such metals they vanish.", "DFT can miss strong correlation in the 5f bands of neptunium, so the real states at the Fermi level may be quite different.", "r²SCAN+rVV10 can give a metal moments that are too large, or that the real one lacks, and can choose the wrong order."], "caution": "Some of these results are doubtful; see the notes after them.", "values": {"sites": {"Rb": {"Vzz_1e21_V_per_m2": -1.98, "asymmetry": 0.04, "Vzz_axis": "along a", "isotope": "87Rb", "quadrupole_coupling_size_MHz": 6.41, "highest_NQR_line_MHz": 3.2}, "Tl": {"Vzz_1e21_V_per_m2": 8.7, "asymmetry": 0.19}, "Np": {"Vzz_1e21_V_per_m2": null}, "Te1": {"Vzz_1e21_V_per_m2": 17.9, "asymmetry": 0.22}, "Te2": {"Vzz_1e21_V_per_m2": 6.51, "asymmetry": 0.6}, "Te3": {"Vzz_1e21_V_per_m2": -22.0, "asymmetry": 0.1}}}, "structure": {"cell": {"a": 10.091, "b": 4.409, "c": 10.37, "beta": 103.43}, "sites": [["Rb", "2e", 0.1784, 0.25, 0.2162], ["Tl", "2e", 0.1187, 0.25, 0.5457], ["Np", "2e", 0.6517, 0.25, 0.1618], ["Te", "2e", 0.1296, 0.25, 0.8427], ["Te", "2e", 0.5647, 0.25, 0.8524], ["Te", "2e", 0.6722, 0.25, 0.4632]], "relaxed_in": "r²SCAN+rVV10", "starting_structure": "a calculated one from the Alexandria database"}, "ground_state": {"method": "r²SCAN+rVV10", "program": "dft", "energy_above_hull_meV_per_atom": 76, "magnetic_order": "antiferromagnetic", "kind_of_order_is_decided_in_this_method": false}, "notes_on_the_results": {"notes": ["In 10²¹ V/m², Vzz comes out as +6.51 (asymmetry 0.91) at Np. That isn't given as a value, since the f shell may be partly filled, and this calculation can't be relied on for which of its orbitals are filled.", "At Tl, Te1, Te2 and Te3, a coarser mesh of k-points may change the gradient by up to a quarter, or by 0.04 × 10²¹ V/m² where it is small.", "Where the asymmetry is near 1, Vzz's sign and axis say little.", "The remaining notes are on the crystal's structure and ground state.", "The magnetic order is undecided, since the lowest states are too close to rank with confidence.", "Spin–orbit coupling takes the ground state's density of states at the Fermi level from 0.25 to 0.44 per eV per atom."]}, "run_times": {"this_property": ["r²SCAN+rVV10 single point with electric field gradients, with its SCF unconverged (24 atoms, 216 k-points, spin-polarised): 42 min on 16 vCPUs (Intel Xeon).", "r²SCAN+rVV10 single point with electric field gradients, 2 runs (24 atoms, spin-polarised): 19 min (96 k-points) and 35 min (216 k-points) on 32 vCPUs (Intel Xeon).", "Together these used 40 vCPU-hours."]}}